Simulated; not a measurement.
{"formula": "TiCo2Al3", "space_group": "P4/mmm", "property": "plasma frequency and Fermi velocity", "method": {"name": "r²SCAN", "program": "The DFT code and BoltzTraP2 26.3.1", "known_error": "In our tests on 28 metals, its plasma frequencies missed the measured ones by 13% in the median and were mostly too high, most of all in the magnets Fe and FeSn, at 1.7 and 2.6 times the measured."}, "notes": ["BoltzTraP2 interpolated the bands from 1510 irreducible k-points. The sums over the Fermi surface are at 300 K, without spin–orbit coupling, averaged over magnetic domains. The plasma frequency is Drude's, unscreened. All electrons are taken to have one mean free path λ, which isn't calculated. Correlations that make electrons heavier are left out.", "These are the figures of the magnetic order that is given, and can change much with that order.", "The remaining notes are on the crystal's structure and ground state.", "r²SCAN puts the magnetic metals Cr, Fe and Co too low in energy beside many of their compounds, so one that has been made can seem unstable, most of all where that element is among its competing phases.", "r²SCAN can give a metal moments that are too large, or that the real one lacks, and can choose the wrong order."], "caution": "The crystal's structure or ground state is in some doubt; see the notes after the results.", "structure": {"cell": {"a": 2.837, "c": 9.638}, "sites": [["Ti", "1a", 0, 0, 0], ["Co", "2g", 0, 0, 0.352], ["Al", "1d", 0.5, 0.5, 0.5], ["Al", "2h", 0.5, 0.5, 0.2065]], "relaxed_in": "r²SCAN", "starting_structure": "a calculated one from the Alexandria database"}, "values": {"plasma_frequency_eV": 3.31, "rms_fermi_velocity_1e5_m_per_s": 3.49, "resistivity_times_mean_free_path_1e-16_ohm_m2": 16.7, "lowest_plasma_frequency_eV": 2.81, "highest_plasma_frequency_eV": 3.54, "resistivity_times_mean_free_path_along_best_axis_1e-16_ohm_m2": 14.5, "resistivity_times_mean_free_path_along_worst_axis_1e-16_ohm_m2": 24.5}, "ground_state": {"method": "r²SCAN", "program": "dft", "energy_above_hull_meV_per_atom": 40, "magnetic_order": "antiferromagnetic"}, "notes_on_the_results": {"notes": ["The plasma frequency is 3.54 eV in the ab plane and 2.81 along c, with a root mean square of 3.31. On their own k-mesh, these sums have 0.44 states per eV and atom at the Fermi level.", "The resistivity times λ is 14.5 × 10⁻¹⁶ Ω m² in the ab plane and 24.5 along c, with a harmonic mean of 16.7.", "The remaining notes are on the crystal's structure and ground state.", "In its magnetic order, a distortion strains the crystal by up to 0.8%, which is averaged out in the structure that is given."]}, "run_times": {"this_property": ["r²SCAN single point with band energies, 9 runs (12 atoms, 800 k-points, spin-polarised): from 22 s (bands at 98 k-points) to 46 s (bands at 603 k-points) on 16 vCPUs (AMD EPYC), summing to 5.0 min.", "BoltzTraP2, band interpolation and Boltzmann transport, 4 runs (12 atoms, 14 bands): from 4 s (98 irreducible k-points) to 16 s (1,510 irreducible k-points) on 4 vCPUs (AMD EPYC), summing to 31 s.", "Together these used 81 vCPU-minutes."]}}